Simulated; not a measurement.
{"series": "the O 1s line of O that is bonded to two Ga and one Hf at an interface, from that of the amorphous HfO₂ there, by the stack", "what_changes": "the stack, and the atom's own place and strain", "about": "These values are gathered from the members' own records, and the series may have further members that aren't given here. A pair of members is compared in the methods that have both. The methods disagree on it if two put it in opposite orders, each by more than any stated margin, and it's otherwise too close to tell if one is within that margin. Signs are counted likewise. A percentage is null where the mean size is within the margin. Agreement between methods doesn't show that they're right.", "quantities": [{"quantity": "its shift, in eV", "methods_and_checks": ["XPS binding energies by ΔSCF in VASP 6.6.1, with plane waves to 420 eV and PAW potentials, in the screened hybrid HSE06, the meta-GGA r²SCAN and the GGA PBEsol, each self-consistent. A binding energy is the total energy with one core electron taken from one atom, less the ground state's, with the atoms held. The valence electrons relax about the hole. The hole is spherical and has no spin, and the other core electrons are frozen, so there are no multiplets, spin–orbit splittings, satellites or widths. The structures were relaxed beforehand in our DFT code's HSE06. The runs have the one k-point (¼, ¼, ¼). The electron leaves the cell, and the hole's periodic images are removed by this study's own solution of Komsa and Pasquarello's model, with the layers' calculated optical permittivities. That leaves a lone hole at its nearest interface, with the thick layer on each side going on for ever, and with any layer of under 8.5 Å between them as it is. No layer has free carriers. Each binding energy is calculated as a difference from the same line in a gas, and put on an absolute scale by the measured O 1s at 539.9 eV in H₂O (as given in Huang, J. Chem. Theory Comput., 20, 7990, 2024). A shift uses no measured value. The valence edge of GaAs is its bulk's, at the layer's middle in the clean stack, in each functional's own bands, and a crystal's includes spin–orbit coupling. Its distance from this cell's last filled level is our DFT code's, with r²SCAN's for PBEsol. A measurement from the Fermi level is higher by that level's height over the edge. Against measurements, this study's HSE06 values (r²SCAN's at metals) were off on average by 0.32 eV (28.4%) in 55 shifts of atoms at interfaces or defects (with the right sign in 50 of the 51 of 0.3 eV or more), 0.33 eV (12.1%) in 16 shifts between layers (with the right sign in 16 of the 16 of 0.3 eV or more) and 0.42 eV (42% of a typical shift of 1 eV) in 38 lines counted from another element's or from a metal's Fermi level. Our marks are 25% with nine right signs in ten for each of the first two groups, and 0.5 eV for the third. By those, the first misses. Without GeO₂'s values, whose miss led us to change Ge's PAW file, the first group was 0.29 eV (26.6%) off, and the first misses. 49 more measured values have no calculated one. A measured peak's assignment to a bonding is itself often inferred, and some were measured on another shell, as Ga's and Ge's 3d. Of the shifts in the first two groups, O's 12 were 0.50 eV (32.1%) off. As a test of the frozen core, HSE06's shifts between gas molecules were set against all-electron ΔSCF in PySCF: O 1s was, on average over 15 shifts, 0.02 eV (1%) off. Each value is one atom's, in one small model, and atoms of one bonding differ by a few tenths of an eV in a glass. The core is frozen but for the hole."], "members": [{"member": "O101 in a stack of HfO₂ on Ga-terminated GaAs(001), at interface 2", "HSE06": 0.33, "r²SCAN": 0.34, "PBEsol": 0.29}, {"member": "O90 in a stack of HfO₂ on Ga-terminated GaAs(001), 0.1 Å into the GaAs from interface 1", "HSE06": -0.17, "r²SCAN": -0.16, "PBEsol": -0.15}], "agreement": {"margin": 0.1, "all methods": {"on_each_member's_sign": {"agree": 2, "disagree": 0}, "on_each_pair's_order": {"agree": 1, "disagree": 0}}, "r²SCAN against HSE06": {"on_each_member's_sign": {"agree": 2, "disagree": 0}, "on_each_pair's_order": {"agree": 1, "disagree": 0}, "mean_difference": 0.01, "mean_absolute_difference_as_percent_of_the_mean_size": 4.0, "mean_absolute_difference_in_changes_between_members_as_percent_of_their_mean_size": 0.0}, "PBEsol against HSE06": {"on_each_member's_sign": {"agree": 2, "disagree": 0}, "on_each_pair's_order": {"agree": 1, "disagree": 0}, "mean_difference": -0.01, "mean_absolute_difference_as_percent_of_the_mean_size": 12.0, "mean_absolute_difference_in_changes_between_members_as_percent_of_their_mean_size": 12.0}}}]}